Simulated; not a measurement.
{"formula": "La2Pt4As3P", "space_group": "P-4m2", "property": "electric field gradients and quadrupole couplings", "method": {"name": "r²SCAN", "program": "dft", "known_error": "In our tests on 74 crystals, 83 quadrupole couplings of various elements lay typically 10% from the measured ones, and within 25% four times in five, though small ones can be far off."}, "notes": ["The gradients are for atoms at rest. Vzz is the tensor's principal value of largest size. A coupling is the size of eQVzz/h, for the isotope's tabulated quadrupole moment Q (Stone, IAEA, INDC(NDS)-0833, 2021). A site's number counts its element's sites in the structure's order.", "Spin–orbit coupling is left out, which can move the gradients at and beside Pt. In our tests it moved some heavy elements' by next to nothing, and Bi's in Bi₂Se₃ by over half."], "caution": "Some of these results are doubtful; see the notes after them.", "structure": {"cell": {"a": 4.473, "c": 9.69}, "sites": [["La", "2g", 0, 0.5, 0.2519], ["Pt", "1a", 0, 0, 0], ["Pt", "1b", 0.5, 0.5, 0], ["Pt", "2g", 0, 0.5, 0.6086], ["As", "1c", 0.5, 0.5, 0.5], ["As", "2g", 0, 0.5, 0.8676], ["P", "1d", 0, 0, 0.5]], "relaxed_in": "r²SCAN", "starting_structure": "a calculated one from the Alexandria database"}, "values": {"sites": {"La": {"Vzz_1e21_V_per_m2": -4.67, "asymmetry": 0.05, "isotope": "139La", "quadrupole_coupling_size_MHz": 23.3, "highest_NQR_line_MHz": 4.98}, "Pt1": {"Vzz_1e21_V_per_m2": null}, "Pt2": {"Vzz_1e21_V_per_m2": null}, "Pt3": {"Vzz_1e21_V_per_m2": null}, "As1": {"Vzz_1e21_V_per_m2": -6.38, "asymmetry": 0.0, "Vzz_axis": "along c", "isotope": "75As", "quadrupole_coupling_size_MHz": 48.0, "highest_NQR_line_MHz": 24.0}, "As2": {"Vzz_1e21_V_per_m2": 1.32, "asymmetry": 0.08, "Vzz_axis": "along c (towards a neighbouring Pt)", "isotope": "75As", "quadrupole_coupling_size_MHz": 9.95, "highest_NQR_line_MHz": 4.98}, "P": {"Vzz_1e21_V_per_m2": -2.57, "asymmetry": 0.0}}}, "ground_state": {"method": "r²SCAN", "program": "dft", "energy_above_hull_meV_per_atom": 91, "magnetic_order": "none"}, "notes_on_the_results": {"notes": ["In 10²¹ V/m², Vzz comes out as −5.0 (asymmetry 0.00) at Pt1, −4.72 (asymmetry 0.00) at Pt2 and +2.57 (asymmetry 0.92) at Pt3. That isn't given as a value, since it's what is left of large parts that cancel, on which our codes have disagreed.", "By Löwdin's projections, As1's p orbital along the axis of Vzz holds 1.26 electrons, and the two across it 1.14 each on average; As2's p orbital along the axis of Vzz holds 1.20 electrons, and the two across it 1.22 each on average. These counts move charge from anions to cations, so they compare only between sites with like neighbours, and to about 0.03 electron. In our tests an imbalance of under 0.2 electron followed the gradient poorly.", "At La and P, a coarser mesh of k-points may change the gradient by up to a quarter, or by 0.04 × 10²¹ V/m² where it is small.", "Where the asymmetry is near 1, Vzz's sign and axis say little."]}, "run_times": {"this_property": ["r²SCAN single point with electric field gradients (10 atoms, 1,944 k-points): 26 s on 16 vCPUs (AMD EPYC).", "r²SCAN single point with electric field gradients (10 atoms, 968 k-points): 40 s on 4 vCPUs (AMD EPYC).", "r²SCAN single point (10 atoms, 486 k-points): 41 s on 4 vCPUs (AMD EPYC).", "Together these used 12 vCPU-minutes."]}}